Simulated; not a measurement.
{"formula": "CuCd2(PO4)2", "space_group": "P-1", "property": "relaxed structure and formation energy", "method": {"name": "r²SCAN", "program": "dft", "known_error": "On oxides and halides in our tests, it missed measured formation enthalpies by 0.07 eV per atom and volumes by 1% on average. Its competing phases and elements may have used any of our builds. Put on one zero, their energies agreed within 0.13 meV per atom in nine of ten, but about one magnetic run in fifty ended in another state."}, "notes": ["A learned potential took the relaxation's first steps, and DFT finished it. No distortion of lower symmetry was looked for, except any that an order of spins or orbitals brings, so the crystal may be unstable against one.", "The hull is built from a list of measured and predicted phases of these elements, in the same method. Most of those were relaxed by a learned potential and then loosely by DFT, which in a few left the potential's cell as it was.", "In our tests the cohesive energies of 22 transition metals missed by 0.4 eV per atom on average, and a compound carries its elements' errors in proportion.", "A label such as O1 counts that element's sites, in the structure's order.", "The formation energy is relative to fcc Cu, hcp Cd, black P (measured enthalpies usually start from red P or else from white P, which lies higher) and O₂ molecules.", "Our list of phases has no other structure of this formula, so none was compared.", "Its gap is called direct or indirect in the zone of the magnetic cell, which is twice as large as the crystal's primitive cell and folds its bands.", "r²SCAN can choose the wrong magnetic order, or give one to a crystal that really has none."], "caution": "Some of these results are doubtful; see the notes after them.", "structure": {"cell": {"a": 4.784, "b": 5.618, "c": 6.752, "alpha": 74.44, "beta": 86.59, "gamma": 70.13}, "sites": [["Cu", "1a", 0, 0, 0], ["Cd", "2i", 0.2964, 0.2813, 0.3096], ["P", "2i", 0.3726, 0.3171, 0.787], ["O", "2i", 0.204, 0.6028, 0.6767], ["O", "2i", 0.2301, 0.2236, 0.9929], ["O", "2i", 0.3091, 0.6941, 0.1621], ["O", "2i", 0.3801, 0.1333, 0.6519]], "relaxed_in": "r²SCAN", "before_relaxation": {"source": "a measured one from the Crystallography Open Database", "space_group": "P-1", "cell": {"a": 4.798, "b": 5.58, "c": 6.722, "alpha": 74.27, "beta": 86.33, "gamma": 69.92}, "sites": [["Cu", "1a", 0, 0, 0], ["Cd", "2i", 0.2932, 0.2801, 0.3107], ["P", "2i", 0.372, 0.3199, 0.7868], ["O", "2i", 0.202, 0.6072, 0.6757], ["O", "2i", 0.2297, 0.2256, 0.9932], ["O", "2i", 0.311, 0.6921, 0.1636], ["O", "2i", 0.3801, 0.1346, 0.6523]]}}, "values": {"formation_energy_eV_per_atom": -1.937, "energy_above_hull_meV_per_atom": 0, "cohesive_energy_eV_per_atom": 4.67, "band_gap_eV": 1.86, "gap_is_direct": false, "least_direct_gap_eV": 1.89, "density_g_per_cm3": 4.83, "volume_Å3_per_atom": 12.64, "magnetic_order": "antiferromagnetic", "kind_of_order_is_decided_in_this_method": true, "net_moment_μB_per_formula_unit": 0.0, "dimensions_of_bonding": 3, "is_polar": false, "nearest_neighbours_Å": {"P–O": 1.53, "Cu–O": 1.92, "Cd–O": 2.25}, "neighbours": {"Cu": "4 O (2 at 1.92 and 2 at 1.95 Å) [CuO₄ square]", "Cd": "6 O (5 at 2.25 to 2.30 and 1 at 2.70 Å)", "P": "4 O at 1.53 to 1.56 Å", "O1": "1 P at 1.53 Å and 2 Cd at 2.26 and 2.70 Å", "O2 and O3": "1 P at 1.55 to 1.56 Å, 1 Cu at 1.92 to 1.95 Å (P–O–Cu 118 to 126°) and 1 Cd at 2.29 to 2.30 Å", "O4": "1 P at 1.54 Å and 2 Cd at 2.25 and 2.27 Å"}, "shortest_distances_of_other_pairs_Å": {"Cd–Cd": 3.53, "Cu–Cd": 3.54}, "lowest_mixture_of_other_formulas": [{"formula": "Cd2P2O7", "space_group": "P-1", "share_of_atoms": 0.846, "formation_energy_eV_per_atom": -2.128, "structure_is_from": "the Materials Project"}, {"formula": "CuO", "space_group": "C2/c", "share_of_atoms": 0.154, "formation_energy_eV_per_atom": -0.771, "structure_is_from": "the Materials Project"}], "energy_above_that_mixture_meV_per_atom": -18}, "measured": ["Measured at 295 K: a = 4.798 Å, b = 5.580 Å, c = 6.722 Å, α = 74.27°, β = 86.33° and γ = 69.92° (Stojanović et al., Acta Crystallographica C, 2008; COD 2016837). The relaxed volume is 1.0% larger. In the measured cell, the relaxed fractional coordinates put every atom within 0.03 Å of its measured place.", "Measured: volume 12.51 Å³/atom (295 K, diffraction)."], "notes_on_the_results": {"notes": ["Through its 4 O, Cu shares corners with 4 Cd and 4 P. Through its 6 O, Cd shares edges with 1 Cd and 1 P, and corners with 2 Cu, 2 Cd (Cd–O–Cd 150°) and 4 P. Through its 4 O, P shares an edge with 1 Cd, and corners with 2 Cu and 4 Cd.", "The relaxed crystal is itself among the listed phases, one from the Materials Project, and the Materials Project or the COD lists a sample in its space group.", "Without a U, the gap in r²SCAN of a compound with moments on an open d shell can be several times too narrow."]}, "run_times": {"relaxation_and_ground_state": ["r²SCAN single point, 7 runs (13 atoms): from 9 s (60 k-points, light settings) to 19 s (60 k-points, spin-polarised) on 4 vCPUs (AMD EPYC), summing to 1.7 min.", "r²SCAN single point, 11 runs (spin-polarised): from 8 s (26 atoms, 30 k-points, light settings) to 28 s (13 atoms, 240 k-points) on 16 vCPUs, summing to 2.4 min.", "r²SCAN relaxation (13 atoms, 60 k-points, spin-polarised, 6 steps): 11 s on 16 vCPUs (AMD EPYC).", "r²SCAN single point with band energies, 2 runs (26 atoms, 120 k-points, spin-polarised): 49 s (bands at 111 k-points) and 71 s (bands at 78 k-points) on 16 vCPUs (AMD EPYC).", "Together these used 80 vCPU-minutes."]}}